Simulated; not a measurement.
{"series": "Nb through openings in monolayer 1T-SnS₂", "what_changes": "the opening", "about": "These values are gathered from the members' own records, and the series may have further members that aren't given here. A pair of members is compared in the methods that have both. The methods disagree on it if two put it in opposite orders, each by more than any stated margin, and it's otherwise too close to tell if one is within that margin. Signs are counted likewise. A percentage is null where the mean size is within the margin. Agreement between methods doesn't show that they're right.", "quantities": [{"quantity": "the barrier for one neutral atom to pass through, from where it lands on the upper face (0 where it falls into the opening; a low one can hide a deep trap, as it leaves out the energy to get away), in eV", "methods_and_checks": ["Plane-wave PAW DFT in our DFT code, on a neutral, free-standing sheet. r²SCAN+rVV10 (in TaS₂ and NbS₂, rev-vdW-DF2) relaxed the minima and paths, which the learned potential PET-MAD-S 1.6 proposed, and the other functionals are single points at its structures. The barriers are unchecked, as we found no measured one for a metal's passage through a known opening. Against related measurements, mostly on supported sheets or bulk crystals, r²SCAN+rVV10 missed two of our marks. Taking a top under the free atom's energy plus 0.3 eV as passable, it gave 4 of 5 reported outcomes (3 of them inferred with DFT's help), but not the only one that was blocked, Au at bilayer silica. For K on graphene it gave a binding 46% (0.46 eV) stronger, and a height just over 7% lower, than those on graphite, against marks of 25% and 7%. It met our marks on 6 bond lengths in graphene's holes (1.2% off on average; 4 are EXAFS fits of N-doped carbon powders) and on adatoms' sites and magnetism (5 of 6 right, but not Co's site). The search can miss a lower path or minimum. A second one, with other random starts and twice the effort, moved 5 of 58 random cases' barriers by over 0.1 eV: one down by 0.4 eV (53%), and four up by 8 to 14%. Another learned potential led DFT to a barrier over 0.1 eV lower in 2 of 27 (by 4 to 5%), and to such a deeper minimum in 1 of 28 (by 7% of its binding). Cells about twice as large moved 10 barriers by 0.05 eV on average (1.5% of their mean, but 45% of the smallest), and their binding energies by up to 7%, though the cases that depend most on the k-mesh weren't among them. In 4 cases VASP, on the same structures, differed by up to 0.02 eV in the barrier (at most 8%) and up to 0.13 eV in the binding energy (29% of that one)."], "members": [{"member": "no defect", "note": "A trap lies on the path, out of which the atom has to climb about 3.8 eV in r²SCAN+rVV10, more than the barrier from above. In r²SCAN+rVV10 the cell's moment is 3 μB at the upper landing and 1 at the top, so the barrier assumes that the spin changes freely on the way. The finer k-mesh moved r²SCAN+rVV10's binding energy from 5.82 to 5.49 eV, so it probably depends on the cell's size too. The finer k-mesh moved r²SCAN+rVV10's barrier from 1.48 to 1.82 eV, so it probably depends on the cell's size too. On that mesh the guest leaves a band partly filled, which at this coverage costs an energy that a lone atom wouldn't pay.", "r²SCAN+rVV10": 1.82, "HSE06+rVV10": 1.68, "rev-vdW-DF2": 1.16, "RPBE": 1.46}, {"member": "one S vacancy in the upper face", "note": "A trap lies on the path, out of which the atom has to climb about 2.9 eV in r²SCAN+rVV10, more than the barrier from above. On the way from below the atom meets a trap, out of which it has to climb about 2.9 eV in r²SCAN+rVV10, more than the barrier from that side. The finer k-mesh moved r²SCAN+rVV10's barrier from 0.22 to 0.29 eV, so it probably depends on the cell's size too.", "r²SCAN+rVV10": 0.29, "HSE06+rVV10": 0.24, "rev-vdW-DF2": 0.3, "RPBE": 0.33}, {"member": "two S vacancies, one in each face and as close as they can be", "note": "A trap lies on the path, out of which the atom has to climb about 2.1 eV in r²SCAN+rVV10, more than the barrier from above.", "r²SCAN+rVV10": 1.64, "HSE06+rVV10": 1.9, "rev-vdW-DF2": 1.22, "RPBE": 1.19}], "agreement": {"margin": 0.1, "all methods": {"on_each_member's_sign": {"agree": 3, "disagree": 0}, "on_each_pair's_order": {"agree": 2, "disagree": 1}}, "HSE06+rVV10 against r²SCAN+rVV10": {"on_each_member's_sign": {"agree": 3, "disagree": 0}, "on_each_pair's_order": {"agree": 2, "disagree": 1}, "mean_difference": 0.0233, "mean_absolute_difference_as_percent_of_the_mean_size": 12.0, "mean_absolute_difference_in_changes_between_members_as_percent_of_their_mean_size": 26.1}, "rev-vdW-DF2 against r²SCAN+rVV10": {"on_each_member's_sign": {"agree": 3, "disagree": 0}, "on_each_pair's_order": {"agree": 2, "disagree": 0, "too_close_to_tell": 1}, "mean_difference": -0.357, "mean_absolute_difference_as_percent_of_the_mean_size": 29.1, "mean_absolute_difference_in_changes_between_members_as_percent_of_their_mean_size": 43.8}, "RPBE against r²SCAN+rVV10": {"on_each_member's_sign": {"agree": 3, "disagree": 0}, "on_each_pair's_order": {"agree": 3, "disagree": 0}, "mean_difference": -0.257, "mean_absolute_difference_as_percent_of_the_mean_size": 22.7, "mean_absolute_difference_in_changes_between_members_as_percent_of_their_mean_size": 32.0}}}, {"quantity": "the atom's binding energy in the deepest minimum that was found at the opening with the sheet's atoms in their places, from the free atom (positive where it binds), in eV", "methods_and_checks": ["Plane-wave PAW DFT in our DFT code, on a neutral, free-standing sheet. r²SCAN+rVV10 (in TaS₂ and NbS₂, rev-vdW-DF2) relaxed the minima and paths, which the learned potential PET-MAD-S 1.6 proposed, and the other functionals are single points at its structures. The barriers are unchecked, as we found no measured one for a metal's passage through a known opening. Against related measurements, mostly on supported sheets or bulk crystals, r²SCAN+rVV10 missed two of our marks. Taking a top under the free atom's energy plus 0.3 eV as passable, it gave 4 of 5 reported outcomes (3 of them inferred with DFT's help), but not the only one that was blocked, Au at bilayer silica. For K on graphene it gave a binding 46% (0.46 eV) stronger, and a height just over 7% lower, than those on graphite, against marks of 25% and 7%. It met our marks on 6 bond lengths in graphene's holes (1.2% off on average; 4 are EXAFS fits of N-doped carbon powders) and on adatoms' sites and magnetism (5 of 6 right, but not Co's site). The search can miss a lower path or minimum. A second one, with other random starts and twice the effort, moved 5 of 58 random cases' barriers by over 0.1 eV: one down by 0.4 eV (53%), and four up by 8 to 14%. Another learned potential led DFT to a barrier over 0.1 eV lower in 2 of 27 (by 4 to 5%), and to such a deeper minimum in 1 of 28 (by 7% of its binding). Cells about twice as large moved 10 barriers by 0.05 eV on average (1.5% of their mean, but 45% of the smallest), and their binding energies by up to 7%, though the cases that depend most on the k-mesh weren't among them. In 4 cases VASP, on the same structures, differed by up to 0.02 eV in the barrier (at most 8%) and up to 0.13 eV in the binding energy (29% of that one)."], "members": [{"member": "no defect", "note": "In r²SCAN+rVV10 a minimum with an atom of the sheet out of its place lies 2.29 eV deeper. The finer k-mesh moved r²SCAN+rVV10's binding energy from 5.82 to 5.49 eV, so it probably depends on the cell's size too. The finer k-mesh moved r²SCAN+rVV10's barrier from 1.48 to 1.82 eV, so it probably depends on the cell's size too. On that mesh the guest leaves a band partly filled, which at this coverage costs an energy that a lone atom wouldn't pay.", "r²SCAN+rVV10": 5.49, "HSE06+rVV10": 5.67, "rev-vdW-DF2": 6.3, "RPBE": 5.13}, {"member": "one S vacancy in the upper face", "note": "The finer k-mesh moved r²SCAN+rVV10's barrier from 0.22 to 0.29 eV, so it probably depends on the cell's size too.", "r²SCAN+rVV10": 8.15, "HSE06+rVV10": 8.14, "rev-vdW-DF2": 8.8, "RPBE": 7.74}, {"member": "two S vacancies, one in each face and as close as they can be", "note": "In r²SCAN+rVV10 a minimum with an atom of the sheet out of its place lies 0.7 eV deeper.", "r²SCAN+rVV10": 6.78, "HSE06+rVV10": 6.9, "rev-vdW-DF2": 7.15, "RPBE": 6.13}], "agreement": {"margin": 0.1, "all methods": {"on_each_member's_sign": {"agree": 3, "disagree": 0}, "on_each_pair's_order": {"agree": 3, "disagree": 0}}, "HSE06+rVV10 against r²SCAN+rVV10": {"on_each_member's_sign": {"agree": 3, "disagree": 0}, "on_each_pair's_order": {"agree": 3, "disagree": 0}, "mean_difference": 0.0967, "mean_absolute_difference_as_percent_of_the_mean_size": 1.5, "mean_absolute_difference_in_changes_between_members_as_percent_of_their_mean_size": 7.1}, "rev-vdW-DF2 against r²SCAN+rVV10": {"on_each_member's_sign": {"agree": 3, "disagree": 0}, "on_each_pair's_order": {"agree": 3, "disagree": 0}, "mean_difference": 0.61, "mean_absolute_difference_as_percent_of_the_mean_size": 9.0, "mean_absolute_difference_in_changes_between_members_as_percent_of_their_mean_size": 16.5}, "RPBE against r²SCAN+rVV10": {"on_each_member's_sign": {"agree": 3, "disagree": 0}, "on_each_pair's_order": {"agree": 3, "disagree": 0}, "mean_difference": -0.473, "mean_absolute_difference_as_percent_of_the_mean_size": 7.0, "mean_absolute_difference_in_changes_between_members_as_percent_of_their_mean_size": 10.9}}}]}